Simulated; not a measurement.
{"formula": "Ba2PdAuBi2", "space_group": "P-6m2", "property": "Mössbauer parameters", "of": {"nucleus": "197Au"}, "method": {"name": "r²SCAN+rVV10", "program": "dft", "known_error": "Those of linear gold(I) were 11 to 38% too small, and those of square-planar gold(III) up to 1.9 mm/s off, most of all where the measured one is near zero."}, "notes": ["Spin–orbit coupling is left out, which can move the gradients at and beside Au and Bi. In our tests it moved some heavy elements' by next to nothing, and Bi's in Bi₂Se₃ by over half.", "The line was fitted to shifts from −1.47 to +2.45 mm/s, so one outside that range may be further off."], "structure": {"cell": {"a": 4.789, "c": 9.634}, "sites": [["Ba", "2g", 0, 0, 0.2429], ["Pd", "1c", "1/3", "2/3", 0], ["Au", "1f", "2/3", "1/3", 0.5], ["Bi", "1d", "1/3", "2/3", 0.5], ["Bi", "1e", "2/3", "1/3", 0]], "relaxed_in": "r²SCAN+rVV10", "starting_structure": "a calculated one from the Open Quantum Materials Database"}, "values": {"sites": {"Au": {"isomer_shift_mm_per_s": null, "quadrupole_splitting_mm_per_s": 2.92, "Vzz_1e21_V_per_m2": 27.6, "asymmetry": 0, "Vzz_axis": "along c"}}}, "ground_state": {"method": "r²SCAN+rVV10", "program": "dft", "energy_above_hull_meV_per_atom": 0, "magnetic_order": "none"}, "notes_on_the_results": {"notes": ["The parameters are for atoms at rest. Velocities are for the γ ray of 77.3 keV. The splitting has the sign of eQVzz, for the ground level's tabulated quadrupole moment Q of +547 mb (Stone, IAEA, INDC(NDS)-0833, 2021).", "At Au the isomer shift comes out as +3.70 mm/s.", "By Löwdin's projections in the DFT code, Au's d orbitals hold 9.70 electrons, and dxy + dx²−y² − (dxz + dyz)/2 − dz² is −0.07, with z along the axis of Vzz. These counts move charge from anions to cations, so they compare only between sites with like neighbours, and to about 0.03 electron. A positive imbalance makes Vzz more positive, but uneven p orbitals, which aren't counted, often outweigh it.", "The isomer shift is against a source in Pt, from the density at the nucleus by a straight line that is fitted to the measured shifts of 12 sites. It misses those by nearly a fifth of their range, so the shift isn't given as a value."]}, "run_times": {"this_property": ["r²SCAN+rVV10 single point with electric field gradients (6 atoms, 2,601 k-points): 57 s on 4 vCPUs (Intel Xeon).", "r²SCAN+rVV10 single point with electric field gradients on a coarser k-mesh as a check (6 atoms, 1,183 k-points): 26 s on 4 vCPUs (Intel Xeon).", "r²SCAN+rVV10 single point (6 atoms, 605 k-points): 28 s on 4 vCPUs (AMD EPYC).", "Together these used 7.4 vCPU-minutes."]}}